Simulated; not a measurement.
{"material": "amorphous Ta₇₀Si₁₇Hf₁₃ oxide", "family": "amorphous high-κ oxides", "design": {"base": "Ta", "second": "Si", "second_percent": 17, "third": "Hf", "third_percent": 13, "fourth": null, "fourth_percent": 0, "nitrogen": 0}, "nominal_atomic_percent": {"Hf": 3.88, "O": 70.15, "Si": 5.07, "Ta": 20.9}, "method": "One cell of this glass, which learned potentials quenched from the melt and DFT then relaxed. One cell's values scatter about the glass's. Springs kept the hot anions from pairing. So fast a quench leaves more disorder than a real glass has, and the composition may really crystallise or unmix. VASP then calculated the cells in r²SCAN+rVV10 at one k-point, without spin. A cell counts as relaxed if no force is over 0.15 eV/Å. A learned potential proposes how the ions follow a strain or a field, and directions in which it slides are pinned. That can leave one cell's modulus a fifth too high. The moduli are Voigt's averages, an upper bound. Neighbours are counted within 1.32 times the cation's usual distance to its three nearest anions, and their means are over the cations. The mean bond length averages each kind of bond's median. The formation energy is from the elements' crystals and molecules, whose runs had their own cutoff and k-meshes, with no correction. The electrons' responses are plain r²SCAN's. The spectrum is of independent electrons on a finer mesh, with the empty bands raised by HSE06's shift. Tauc's line is fitted where α is 30,000 to 200,000 per cm, and no gap is given where it ends well below the cells' lowest transitions. The index is at 633 nm, from ε∞ in a finite field, with that spectrum's dispersion.", "check_against_measurements": {"summary": "Against measurements on dense films and bulk glasses of oxides and oxynitrides, this method's mean error, and its root-mean-square error in a change, were: density 1% low and 5% (45 cases); Young's modulus 18% low and 21% (29 cases); index 1% high and 3% (34 cases); dielectric constant κ 3% low and 37% (76 cases); Tauc gap 13% low and 23% (31 cases, and 1 with no value). Over amorphous materials of all sorts, they were 1% high and 2% for 50 bond lengths, and 1% high and 13% for 53 coordination numbers. No formation energy or thermal conductivity was compared.", "properties": {"density": {"bar": "met", "least_change_taken_as_resolved": "12%"}, "Young's modulus": {"bar": "missed, with an error in a change of 21% (23% among films), against a bar of 11% and 64% for predicting no change", "least_change_taken_as_resolved": "26%"}, "refractive index": {"bar": "missed, with an error in a change of 4.1% among films, against a bar of 3.5% and 19% for predicting no change", "least_change_taken_as_resolved": "7%"}, "dielectric constant κ": {"bar": "missed, with an error in a change of 37% (45% among films), against a bar of 15% and 90% for predicting no change", "least_change_taken_as_resolved": "57%"}, "Tauc gap": {"bar": "missed, with an error in a change of 23%, against a bar of 9% and 39% for predicting no change", "least_change_taken_as_resolved": "26%"}, "mean bond length": {"bar": "missed, with an error in a change of 2.7% among films, against a bar of 2% and 22% for predicting no change", "least_change_taken_as_resolved": "4%"}, "mean coordination number": {"bar": "missed, with an error in a change of 13% (15% among films), against a bar of 10% and 69% for predicting no change", "least_change_taken_as_resolved": "17%"}}}, "atoms_in_the_cell": {"Hf": 3, "O": 71, "Si": 5, "Ta": 22}, "density_g_per_cm3": 6.453, "youngs_modulus_gpa": 83.812, "mean_coordination": 5.267, "mean_bond_length_angstrom": 1.923, "formation_energy_ev_per_atom": -3.055, "bulk_modulus_gpa": 59.648, "shear_modulus_gpa": 33.106, "failures": [], "structure_from_the_learned_potential": {"cubic_cell_side_angstrom": 11.456, "positions_angstrom": {"Hf": [[10.431, 6.553, 0.923], [3.636, 8.838, 4.172], [0.115, 10.303, 9.746]], "O": [[10.321, 10.177, 3.617], [5.617, 4.609, 3.685], [4.16, 6.366, 7.823], [0.311, 7.763, 4.428], [3.733, 2.014, 4.16], [10.691, 5.358, 2.469], [1.618, 10.59, 8.218], [8.795, 7.437, 0.382], [1.697, 9.14, 10.771], [11.409, 8.29, 1.601], [10.071, 11.019, 8.619], [7.788, 8.208, 9.54], [1.324, 6.984, 7.778], [7.78, 6.086, 4.381], [8.196, 8.698, 4.058], [10.277, 10.817, 11.26], [3.208, 7.054, 5.376], [4.301, 10.677, 3.591], [11.384, 10.988, 6.24], [5.922, 1.631, 8.243], [5.016, 4.148, 8.835], [11.021, 8.557, 9.106], [3.428, 0.547, 6.301], [3.034, 2.573, 10.63], [6.894, 9.243, 0.468], [9.984, 4.241, 6.064], [5.656, 6.286, 5.735], [1.69, 0.132, 10.643], [8.962, 1.959, 10.507], [1.481, 6.13, 1.522], [0.349, 6.77, 10.824], [3.25, 2.543, 7.808], [5.544, 8.713, 4.847], [8.787, 10.503, 5.841], [4.489, 4.75, 0.888], [6.835, 11.231, 10.37], [9.533, 6.57, 8.353], [8.803, 1.882, 5.198], [1.621, 3.935, 6.179], [6.188, 1.784, 3.373], [4.421, 6.968, 3.072], [2.32, 8.747, 2.428], [1.733, 10.22, 4.389], [6.928, 5.91, 1.964], [8.062, 3.721, 3.212], [3.175, 1.146, 1.565], [1.323, 1.515, 5.631], [1.364, 3.405, 1.258], [11.39, 2.271, 10.758], [3.645, 7.422, 0.448], [2.544, 4.822, 3.712], [3.583, 8.845, 8.689], [6.967, 3.87, 6.524], [0.142, 3.289, 3.829], [7.978, 11.315, 3.526], [3.994, 0.404, 9.254], [8.814, 3.754, 8.639], [5.724, 0.097, 1.375], [4.223, 4.178, 5.963], [3.03, 9.325, 6.193], [10.618, 2.016, 7.05], [9.858, 4.82, 11.277], [0.327, 0.965, 1.444], [6.217, 6.861, 11.118], [6.025, 2.381, 10.605], [9.026, 1.542, 1.823], [7.805, 7.985, 6.864], [8.301, 1.36, 7.764], [6.965, 6.02, 8.234], [4.503, 10.039, 11.114], [11.407, 4.697, 8.999]], "Si": [[7.433, 7.923, 11.121], [8.821, 10.167, 4.24], [8.041, 7.223, 8.289], [5.98, 10.543, 0.159], [7.159, 5.047, 3.294]], "Ta": [[1.902, 7.837, 0.76], [10.2, 3.638, 9.962], [11.329, 6.719, 8.974], [4.579, 0.849, 2.84], [10.211, 1.074, 0.455], [3.172, 10.348, 9.803], [3.066, 2.459, 5.935], [0.975, 4.589, 2.591], [0.428, 9.122, 3.363], [4.15, 5.519, 4.438], [7.222, 1.419, 9.583], [9.78, 0.215, 6.949], [5.604, 5.076, 7.339], [1.858, 1.713, 0.373], [1.864, 10.973, 6.248], [8.027, 1.796, 3.443], [3.012, 7.666, 7.293], [0.075, 3.124, 5.681], [8.632, 3.134, 6.836], [4.417, 2.39, 9.305], [5.169, 6.309, 1.184], [7.046, 7.663, 5.171]]}}, "structure_relaxed_by_dft": {"cubic_cell_side_angstrom": 11.423, "positions_angstrom": {"Hf": [[10.421, 6.524, 0.928], [3.641, 8.828, 4.153], [0.1, 10.282, 9.712]], "O": [[10.287, 10.163, 3.592], [5.624, 4.592, 3.676], [4.145, 6.353, 7.799], [0.303, 7.74, 4.415], [3.709, 2.041, 4.137], [10.638, 5.361, 2.503], [1.61, 10.563, 8.185], [8.796, 7.412, 0.354], [1.698, 9.106, 10.727], [11.384, 8.278, 1.581], [10.038, 11.0, 8.587], [7.759, 8.225, 9.509], [1.313, 6.977, 7.726], [7.783, 6.056, 4.394], [8.174, 8.65, 3.998], [10.234, 10.75, 11.236], [3.202, 7.042, 5.341], [4.281, 10.673, 3.583], [11.342, 10.974, 6.202], [5.879, 1.615, 8.22], [5.024, 4.15, 8.838], [10.988, 8.53, 9.094], [3.438, 0.561, 6.279], [2.972, 2.608, 10.584], [6.872, 9.195, 0.504], [9.947, 4.249, 6.049], [5.64, 6.283, 5.705], [1.674, 0.119, 10.613], [8.938, 1.932, 10.461], [1.439, 6.098, 1.505], [0.368, 6.735, 10.781], [3.244, 2.559, 7.798], [5.534, 8.71, 4.832], [8.755, 10.456, 5.807], [4.498, 4.694, 0.901], [6.801, 11.166, 10.333], [9.497, 6.547, 8.336], [8.829, 1.839, 5.211], [1.613, 3.953, 6.166], [6.174, 1.813, 3.386], [4.44, 6.952, 3.05], [2.322, 8.713, 2.418], [1.728, 10.206, 4.365], [6.942, 5.891, 1.959], [8.082, 3.705, 3.226], [3.174, 1.15, 1.542], [1.315, 1.512, 5.634], [1.326, 3.383, 1.265], [11.362, 2.229, 10.719], [3.638, 7.362, 0.431], [2.532, 4.82, 3.699], [3.582, 8.835, 8.646], [6.929, 3.853, 6.5], [0.133, 3.255, 3.828], [7.917, 11.273, 3.509], [3.975, 0.423, 9.29], [8.766, 3.761, 8.627], [5.729, 0.108, 1.374], [4.217, 4.184, 5.956], [3.035, 9.316, 6.157], [10.585, 2.032, 7.081], [9.856, 4.784, 11.267], [0.321, 0.93, 1.447], [6.221, 6.816, 11.065], [6.012, 2.366, 10.592], [8.992, 1.538, 1.821], [7.796, 7.997, 6.841], [8.258, 1.359, 7.744], [6.938, 6.029, 8.209], [4.483, 9.989, 11.111], [11.392, 4.664, 8.974]], "Si": [[7.422, 7.899, 11.086], [8.782, 10.124, 4.203], [8.018, 7.229, 8.265], [5.964, 10.495, 0.173], [7.171, 5.028, 3.294]], "Ta": [[1.896, 7.8, 0.746], [10.176, 3.612, 9.931], [11.298, 6.692, 8.932], [4.579, 0.868, 2.822], [10.168, 1.044, 0.453], [3.158, 10.303, 9.793], [3.062, 2.468, 5.917], [0.95, 4.569, 2.609], [0.43, 9.102, 3.345], [4.151, 5.513, 4.418], [7.191, 1.391, 9.552], [9.735, 0.224, 6.907], [5.574, 5.069, 7.325], [1.83, 1.712, 0.37], [1.86, 10.957, 6.226], [8.016, 1.782, 3.45], [3.001, 7.658, 7.252], [0.071, 3.119, 5.685], [8.601, 3.137, 6.828], [4.394, 2.392, 9.303], [5.169, 6.267, 1.167], [7.034, 7.643, 5.156]]}}, "run_times": ["melt and quench on the learned potential PET-MAD-S 1.6 (with VASP's single points, to correct its pressure), 6 runs (97 to 104 atoms): 3,654 to 4,964 s each on 4 vCPUs (AMD EPYC, Intel Xeon).", "r²SCAN+rVV10 relaxation in VASP, 6 runs (97 to 104 atoms): 300 to 1,032 s each on 16 vCPUs (AMD EPYC, Intel Xeon).", "r²SCAN response to a field in VASP, 4 runs (97 to 104 atoms): 1,903 to 3,742 s each on 16 vCPUs (AMD EPYC, Intel Xeon).", "r²SCAN+rVV10 force constants in VASP, 4 runs (97 to 104 atoms): 518 to 714 s each on 16 vCPUs (AMD EPYC).", "r²SCAN+rVV10 elastic constants in VASP, 6 runs (97 to 104 atoms): 556 to 1,859 s each on 16 vCPUs (AMD EPYC, Intel Xeon).", "HSE06 levels in VASP, 4 runs (97 to 104 atoms): 213 to 329 s each on 16 vCPUs (AMD EPYC, Intel Xeon).", "r²SCAN optical spectrum in VASP, 4 runs (97 to 104 atoms): 615 to 851 s each on 16 vCPUs (AMD EPYC, Intel Xeon)."]}